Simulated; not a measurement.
{"formula": "VFeAs2", "space_group": "Pmc2_1", "property": "plasma frequency and Fermi velocity", "method": {"name": "r²SCAN", "program": "The DFT code and BoltzTraP2 26.3.1", "known_error": "In our tests on 28 metals, its plasma frequencies missed the measured ones by 13% in the median and were mostly too high, most of all in the magnets Fe and FeSn, at 1.7 and 2.6 times the measured."}, "notes": ["BoltzTraP2 interpolated the bands from 405 irreducible k-points. The sums over the Fermi surface are at 300 K, without spin–orbit coupling. The plasma frequency is Drude's, unscreened. All electrons are taken to have one mean free path λ, which isn't calculated. Correlations that make electrons heavier are left out.", "These are the figures of the magnetic order that is given, and can change much with that order.", "The remaining notes are on the crystal's structure and ground state.", "r²SCAN puts the magnetic metals Cr, Fe and Co too low in energy beside many of their compounds, so one that has been made can seem unstable, most of all where that element is among its competing phases.", "r²SCAN can give a metal moments that are too large, or that the real one lacks, and can choose the wrong order."], "structure": {"cell": {"a": 3.41, "b": 6.166, "c": 5.899}, "sites": [["V", "2a", 0, 0.039, 0], ["Fe", "2b", 0.5, 0.4557, 0.0056], ["As", "2a", 0, 0.3349, 0.2879], ["As", "2b", 0.5, 0.1741, 0.7217]], "relaxed_in": "r²SCAN", "starting_structure": "a calculated one from the Materials Project"}, "values": {"plasma_frequency_eV": 0.97, "rms_fermi_velocity_1e5_m_per_s": 1.18, "resistivity_times_mean_free_path_1e-16_ohm_m2": 71.9, "lowest_plasma_frequency_eV": 0.53, "highest_plasma_frequency_eV": 1.21, "resistivity_times_mean_free_path_along_best_axis_1e-16_ohm_m2": 49.6, "resistivity_times_mean_free_path_along_worst_axis_1e-16_ohm_m2": 168}, "ground_state": {"method": "r²SCAN", "program": "dft", "energy_above_hull_meV_per_atom": 37, "magnetic_order": "antiferromagnetic"}, "notes_on_the_results": {"notes": ["The plasma frequency is 1.21 eV along a, 1.04 along c and 0.53 along b, with a root mean square of 0.97. On their own k-mesh, these sums have 0.41 states per eV and atom at the Fermi level.", "The resistivity times λ is 49.6 × 10⁻¹⁶ Ω m² along a, 63.9 along c and 168 along b, with a harmonic mean of 71.9."]}, "run_times": {"this_property": ["r²SCAN single point with band energies, 5 runs (16 atoms, 360 k-points, spin-polarised): from 63 s (bands at 66 k-points) to 4.4 min (bands at 320 k-points) on 16 vCPUs (Intel Xeon), summing to 14 min.", "BoltzTraP2, band interpolation and Boltzmann transport, 3 runs (16 atoms, 14 bands): from 3 s (160 irreducible k-points) to 6 s (405 irreducible k-points) on 4 vCPUs (AMD EPYC), summing to 13 s.", "Together these used 3.6 vCPU-hours."]}}